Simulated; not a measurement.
{"film": "amorphous InGaZnO₄", "defect": "one added H", "method": "Plane-wave PAW DFT in VASP 6.6.1, with the potentials In_d, Ga_d_GW, Zn, O and H, at 450 eV, in a periodic amorphous cell of about 72 metal atoms, made self-consistent at the one k-point (¼, ¼, ¼). Each run begins with a rough one in PBEsol, which in a charged cell gives a BRMIX warning, as it starts from neutral atoms. Every run is a single point at a structure that r²SCAN relaxed in our DFT code, in a cell that a learned potential had quenched. A defect's structure is a minimum from a search about one site. It needn't be the lowest there, nor its charge the stable one. The cell has one defect for about 100 O, and a uniform background cancels any charge. Its O are matched to the perfect film's by the least movement, which also names any vacant site, and a distance from the defect is from the nearest of that site and its H. r²SCAN and LAK are meta-GGAs, and HSE06 is a screened hybrid. A shift is a core electron's binding energy, as XPS sees it, less its element's mean in the perfect cell. An initial-state shift has no hole, and is that of the depth of r²SCAN's 1s level, for the metals too. A shift with the hole comes from the cost in total energy of taking an electron from one atom's O 1s, In 3d, Ga 2p or Zn 2p shell and out of the cell, while the valence electrons relax, without spin, and the atoms and the other core electrons are held. That cost less the 1s level's depth is set against its mean over eight O, or two atoms of that metal, drawn at random from the perfect cell, and the difference is added to the initial-state shift. A defect's cell is aligned with the perfect one on the levels of the half of the atoms that lie furthest from the defect. The atoms described are any hydroxyl's O, the nearest metal to any H on metal and, where electrons are trapped, the nearby metal or pair of metals whose spheres gain most s electrons in r²SCAN. Beside an H, those must also match the metals that hold the electrons in our DFT code. If that leaves no O or no metal, the most changed one is added, which is that within 4 Å whose 1s level the defect moves most, up or down. In, Ga and Zn count as bonded to O within 2.65, 2.35 and 2.5 Å, and to H within 2.45, 2.2 and 2.25, and H to O within 1.3.", "film's_making": "The film is modelled by 8 cubic, periodic and stoichiometric cells of 168 atoms, with no surface and no hydrogen of their own. A learned potential cooled each from a melt, at 10 K/ps from 1,900 to 700 K, at no pressure. r²SCAN relaxed the cells to zero pressure, though a cube keeps a shear stress of about 1 GPa, and aged them: it put a vacancy (neutral, and +2) or a proton at each O, or a hydride beside each metal atom, relaxed, undid that and relaxed again, and kept any form that was over 0.04 eV lower with no O–O or metal–metal bond. A wider search can still find lower ones. A sputtered or ALD film isn't made so, and its structure may differ.", "known_errors": "An initial-state shift can have the wrong sign beside a defect: in our first 450 or so defects, r²SCAN's hole added 0.4 to 1.0 eV at a hydroxyl, and took 0.3 to 1.0 eV from a metal with trapped electrons, 0.2 ± 0.1 from a hydride's metal and 0.1 ± 0.2 from an O beside a vacancy. Beside a charged defect that was alone, with no free carriers, the shifts would be roughly 0.2 eV higher for each positive charge and lower for each negative one, which can be 100% of them, and that isn't added. The few drawn atoms leave the zero of the shifts with a hole unsure by about 0.04 eV, or 8% of a shift of 0.5 eV. In five defects' cells, a cutoff of 600 eV or four k-points moved r²SCAN's shifts by at most 0.01 eV, or 2% of their mean size. Between gases, such shifts were within about 5% of those of PySCF with all electrons, though each metal had only two or three gases. No larger cell was tried, and no second code has repeated a film.", "lab_check": "Against hydroxyls' measured O 1s shifts in eight crystalline hydroxides and oxyhydroxides, r²SCAN's were 14% (0.16 eV) off on average, mostly too small, which passes our bar of 25%. LAK's and HSE06's were 12% off. In amorphous InGaZnO₄, ZnGa₂O₄ and ZnAl₂O₄, seven separations of O 1s from a metal's line, less the same in that metal's own oxide, were 92% (0.23 eV) off in r²SCAN, which misses that bar, though the sources themselves scatter by 0.1 to 0.3 eV. The shifts of metal–metal bonds in GaSe and InSe had the right sign and were 33% too small, but are too few for a test. No shift at a vacancy or a hydride was checked.", "series": "XPS shifts: added H atoms in amorphous InGaZnO₄", "cell": {"name": "cell 1, site 94", "atoms_with_no_defect": "In24 Ga24 Zn24 O96", "side_Å": 12.93, "film's_density_g/cm³": 5.84}, "charge": "−1", "hydrogen_is": "H on metal", "atoms_within_4_Å_of_the_defect_or_described_below,_by_their_numbers_in_this_cell,_xyz_in_Å": "H 168: 0.00 0.00 0.00; In 17: 1.50 0.60 -0.97; In 12: -1.52 0.52 1.16; O 167: 0.46 1.01 2.32; O 135: -2.00 1.25 -1.14; O 137: 1.21 -1.11 -2.18; O 127: 0.61 2.56 -1.00; O 115: -1.39 -1.50 2.04; O 76: 1.94 -1.45 2.12; Ga 45: -0.88 2.37 -2.01; O 94: 3.09 1.08 0.27; Ga 29: 0.31 -1.93 2.71; Ga 38: 0.21 2.81 1.92; O 132: -1.57 2.58 1.61; O 78: -3.63 0.42 1.15", "about_this_form": ["This form came from a search for H on metal, which usually isn't the lowest at this charge: in r²SCAN a hydroxyl beside a metal–metal bond is often lower.", "The film doesn't go back once this defect is undone, so its changes include a lasting rearrangement."], "atoms": [{"line": "O 1s of atom 135", "is": "the most changed O within 4 Å", "neighbours_(and_how_many_O_each_metal_has)": "Ga at 1.81 Å (4 O), Ga at 1.81 Å (4 O), In at 2.46 Å (5 O)", "from_the_defect_Å": 2.62, "in_the_perfect_film": "Ga at 1.83 Å (4 O), Ga at 1.83 Å (4 O), In at 2.26 Å (5 O)", "moved_from_there_Å": 0.14, "initial-state_shift_in_r²SCAN_eV": -0.04, "of_which_the_change_from_the_perfect_film_eV": -0.37, "shift_with_the_hole_eV": {"r²SCAN": 0.18, "LAK": 0.2, "HSE06": 0.18}}, {"line": "In 3d of atom 17", "is": "the nearest metal to an H on metal", "neighbours": "O at 2.07, 2.12, 2.15 and 2.28 Å; H at 1.89 Å; nearest metal Ga at 3.14 Å", "from_the_defect_Å": 1.89, "in_the_perfect_film": "O at 2.06, 2.11, 2.17, 2.18 and 2.28 Å; nearest metal Ga at 3.16 Å", "moved_from_there_Å": 0.14, "initial-state_shift_in_r²SCAN_eV": 0.4, "of_which_the_change_from_the_perfect_film_eV": 0.15, "shift_with_the_hole_eV": {"r²SCAN": 0.24, "LAK": 0.23, "HSE06": 0.24}}], "other_atoms_within_4_Å": {"columns": "the atom (and its neighbours), its distance from the defect in Å, its initial-state shift in r²SCAN, and the change in that from the perfect film, in eV", "rows": ["In 12 (5 O and 1 H, was 5 O) 1.98 0.36 0.21", "O 167 (In2Ga) 2.57 -0.47 -0.28", "O 137 (In2Ga) 2.73 0.05 -0.14", "O 127 (InGaZn) 2.81 -0.01 -0.01", "O 115 (InGa2) 2.89 0.31 -0.18", "O 76 (InGaZn) 3.21 -0.52 -0.04", "Ga 45 (4 O) 3.23 -0.04 -0.06", "O 94 (In3) 3.29 -0.05 0.16", "Ga 29 (4 O) 3.34 -0.27 -0.15", "Ga 38 (4 O) 3.41 0.00 -0.05", "O 132 (In2Ga) 3.43 -0.28 0.10", "O 78 (InGaZn) 3.83 -0.17 -0.23"]}, "initial-state_shifts_in_r²SCAN_of_the_cell's_96_O": {"mean_change_from_the_perfect_film_of_the_9_within_4_Å_eV": -0.11, "greatest_eV": {"here": 0.82, "at_the_same_sites_in_the_perfect_film": 0.9}, "number_over_+0.8_eV": {"here": 1, "at_the_same_sites_in_the_perfect_film": 1}}, "rough_addition_to_the_shifts_beside_the_defect_if_it_were_alone,_with_no_background_or_free_carriers,_as_a_point_charge_in_the_film's_calculated_static_permittivity_eV": -0.2, "mean_seconds_for_one_hole_on_16_vCPUs,_with_the_last_two_starting_from_r²SCAN's_orbitals": {"the start in PBEsol": 250, "r²SCAN": 403, "LAK": 484, "HSE06": 2744}, "run_times": ["r²SCAN ground state, with core levels and field gradients, in VASP, 2 runs (168 to 169 atoms): 577 to 694 s each on 16 vCPUs (AMD EPYC, Intel Xeon).", "single points with a core hole in r²SCAN, then LAK, then HSE06, in VASP, 2 runs (169 atoms): 3,758 to 4,006 s each on 16 vCPUs (AMD EPYC, Intel Xeon).", "LAK ground state, with core levels and field gradients, in VASP (169 atoms): 797 s on 16 vCPUs (Intel Xeon).", "HSE06 ground state, with core levels and field gradients, in VASP (169 atoms): 3,065 s on 16 vCPUs (Intel Xeon)."]}